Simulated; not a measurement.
{"formula": "WO3", "space_group": "P4/nmm", "property": "surface energy and band edges", "of": {"face": "(1 0 1)", "termination": "half a plane of O, with O at 0.77 Å beneath it as cut"}, "method": {"name": "r²SCAN on a slab, with HSE06 for the band edges that are marked so", "program": "dft", "known_error": "In our tests on ten faces, ionisation energies were on average 0.4 eV off in HSE06 and 0.8 in r²SCAN, and up to 1.1 and 1.7 too low (MgO), and seven faces' affinities 0.3 and 0.4 eV off on average, and up to 0.9 and 1.2; the surface energy is untested."}, "notes": ["The cut leaves half of one plane on each side, and a face that ends in a whole plane can have very different values.", "The cut breaks 11.4 W–O (1.89 to 2.23 Å) bonds per nm², for the two new faces together.", "The slab is bare and stoichiometric. A learned potential (PET-OMat) chose its cut and starting positions, from which r²SCAN relaxed it, with its middle held. A reconstruction may have been missed.", "The values leave out spin–orbit coupling.", "The remaining notes are on the crystal's structure and ground state.", "A real form can lie above another if it is made at high pressure or temperature. DFT can also misrank two forms, as r²SCAN puts rutile above anatase, and hcp Co above bcc."], "caution": "Some of these results are doubtful; see the notes after them.", "values": {"surface_energy_J_per_m2": 0.48, "ionisation_energy_eV": 8.75, "electron_affinity_eV": 7.81, "ionisation_energy_hse06_eV": 9.5, "electron_affinity_hse06_eV": 7.76, "gap_at_face_eV": 0.94, "tensile_surface_stress_averaged_over_directions_N_per_m": -0.5, "outer_atoms_move_out_from_slab_middle_A": {"O": 0.27}}, "measured": ["Measured on WO3 (P21/c): electron affinity 6.4 eV."], "structure": {"origin_choice": 2, "cell": {"a": 5.301, "c": 3.969}, "sites": [["W", "2c", 0.25, 0.25, 0.0699], ["O", "2c", 0.25, 0.25, 0.5082], ["O", "4d", 0, 0, 0]], "relaxed_in": "r²SCAN", "starting_structure": "a calculated one from the Materials Project", "slab": {"atoms": 48, "thickness_A": 19.1, "surface_cell": {"a": 5.3, "b": 6.62, "gamma": 90.0}}}, "ground_state": {"method": "r²SCAN", "program": "dft", "energy_above_hull_meV_per_atom": 10, "magnetic_order": "none"}, "notes_on_the_results": {"notes": ["Relaxing moves O atoms by up to 1.3 Å, so the values are of a face that has rearranged, and may no longer end as it was cut.", "The surface stress isn't converged with thickness: a thinner slab gives -0.1 N/m.", "The remaining notes are on the crystal's structure and ground state.", "The crystal lies 10 meV per atom above another structure of this formula, a measured one (COD 2106293) in space group P-1.", "At its size, the gap in r²SCAN is typically 20 to 40% too narrow, by our tests, and can be under half the real one."]}, "run_times": {"this_property": ["The learned potential PET-OMat, first guess at the structure, which DFT may not use (8 atoms): 9 s on 4 vCPUs (Intel Xeon).", "The learned potential PET-OMat, screening and relaxations of candidate slabs, 3 runs (at most 128 atoms): from 1.7 min (1 face) to 7.0 min (12 faces) on 16 vCPUs (Intel Xeon), summing to 12 min.", "r²SCAN relaxation in a fixed cell, 6 runs (cell with vacuum): from 35 s (24 atoms, 25 k-points, 6 steps) to 7.9 min (96 atoms, 9 k-points, 9 steps) on 16 vCPUs (AMD EPYC), summing to 21 min.", "r²SCAN single point, 6 runs: from 6 s (8 atoms, 324 k-points) to 36 s (32 atoms, 12 k-points, cell with vacuum) on 4 vCPUs (AMD EPYC), summing to 1.8 min.", "r²SCAN single point, 6 runs (cell with vacuum): from 20 s (40 atoms, 36 k-points) to 98 s (96 atoms, 12 k-points) on 16 vCPUs (AMD EPYC), summing to 4.1 min.", "r²SCAN single point with band energies, 3 runs (cell with vacuum): from 27 s (40 atoms, 36 k-points, bands at 17 k-points) to 3.5 min (96 atoms, 12 k-points, bands at 14 k-points) on 16 vCPUs (AMD EPYC), summing to 5.4 min.", "r²SCAN single point with band energies, 2 runs (8 atoms, bands at 1 k-point): 4 s (175 k-points) and 5 s (250 k-points) on 4 vCPUs (AMD EPYC).", "HSE06 single point with band energies (8 atoms, 175 k-points, bands at 4 k-points): 38 s on 16 vCPUs (AMD EPYC).", "HSE06 single point, 3 runs (cell with vacuum): from 2.0 min (24 atoms, 16 k-points) to 1.7 h (64 atoms, 6 k-points) on 16 vCPUs (AMD EPYC), summing to 1.8 h.", "Together these used 40 vCPU-hours.", "These runs were for 3 cuts of its faces together."]}}